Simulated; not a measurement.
{"series": "Ni(EtCp)2* + H* → Ni(EtCp)* + EtCpH* (EtCpH is 1-ethylcyclopentadiene, C7H10) (EtCp is ethylcyclopentadienyl, C7H9), on the clean faces of conductors", "what_changes": "the face", "about": "These values are gathered from the members' own records, and the series may have further members that aren't given here. A pair of members is compared in the methods that have both. The methods disagree on it if two put it in opposite orders, each by more than any stated margin, and it's otherwise too close to tell if one is within that margin. Signs are counted likewise. A percentage is null where the mean size is within the margin. Agreement between methods doesn't show that they're right.", "quantities": [{"quantity": "the reaction's energy, in eV", "methods_and_checks": ["Plane-wave PAW DFT. rev-vdW-DF2 made the structures and vibrations, from starts that learned potentials proposed, and r²SCAN+rVV10, optB88-vdW and RPBE are single points on those structures. optB88-vdW is close kin to rev-vdW-DF2, so their agreement shows little, and RPBE has no dispersion, so it binds large fragments too weakly. A star marks what is adsorbed. Each fragment is alone in its cell on a clean face, where a film that grows is crowded and rough. Energies are electronic, with no zero-point energy unless they say so. Against 9 binding energies of H, O and small molecules on Ru, Rh and Ir, derived from measurements, the mean absolute error was 0.33 eV (29% of the mean size) in rev-vdW-DF2, 0.49 (43%) in r²SCAN+rVV10, 0.33 (29%) in optB88-vdW and 0.29 (25%) in RPBE. In rev-vdW-DF2, all of them were too strong. RPBE's error is mostly that of NH₃ and two alkanes, which it binds too weakly or not at all. In rev-vdW-DF2, 7 differences between them of over 0.2 eV (0.61 on average) were 25% off, and 100% had the right sign. So rev-vdW-DF2 missed our pass mark (0.2 eV and 25%, with differences under 50% off and 85% right in sign). Trends between faces are barely tested. No measured case had a halogen, a precursor or a large ligand, or was on Mo or a compound. In all 26 whole reactions that were checked against tabulated enthalpies (of metal halides, carbonyls and RuO₄), all four methods put the way from the gaseous precursor to the film too far uphill, by a mean 1.6 to 1.9 eV a molecule (47% to 57% of the mean size). Their spread doesn't show this error, and how it's shared among the steps is unknown."], "members": [{"member": "Ni(111)", "note": "Ni(EtCp)2* is taken as it lands from the gas, with no full bond from its Ni to the slab. A form with one may be much lower, and may be the one in which it lands on another face.", "rev-vdW-DF2": -1.13, "r²SCAN+rVV10": -1.09, "RPBE": -0.79}, {"member": "NiAl(100)", "note": "Ni(EtCp)2* is taken as it lands from the gas, with no full bond from its Ni to the slab. A form with one may be much lower, and may be the one in which it lands on another face.", "rev-vdW-DF2": -3.38, "r²SCAN+rVV10": -3.45, "optB88-vdW": -3.36, "RPBE": -3.01}, {"member": "NiAl(110)", "note": "Ni(EtCp)2* is taken as it lands from the gas, with no full bond from its Ni to the slab. A form with one may be much lower, and may be the one in which it lands on another face.", "rev-vdW-DF2": -1.51, "r²SCAN+rVV10": -1.28, "optB88-vdW": -1.49, "RPBE": -0.84}, {"member": "NiSi(010)", "note": "Ni(EtCp)2* is taken as it lands from the gas, with no full bond from its Ni to the slab. A form with one may be much lower, and may be the one in which it lands on another face. ", "rev-vdW-DF2": -2.61, "r²SCAN+rVV10": -2.85, "optB88-vdW": -2.36, "RPBE": -1.69}, {"member": "NiSi(111)", "note": "Ni(EtCp)2* is taken as it lands from the gas, with no full bond from its Ni to the slab. A form with one may be much lower, and may be the one in which it lands on another face.", "rev-vdW-DF2": -2.36, "r²SCAN+rVV10": -2.52, "optB88-vdW": -2.23, "RPBE": -1.59}, {"member": "NiSi₂(111)", "note": "Ni(EtCp)2* is taken as it lands from the gas, with no full bond from its Ni to the slab. A form with one may be much lower, and may be the one in which it lands on another face.", "rev-vdW-DF2": -2.08, "r²SCAN+rVV10": -2.02, "optB88-vdW": -2.0, "RPBE": -1.48}, {"member": "Ni₂Al₃(10-11)", "note": "Ni(EtCp)2* is taken as it lands from the gas, with no full bond from its Ni to the slab. A form with one may be much lower, and may be the one in which it lands on another face.", "rev-vdW-DF2": -2.98, "r²SCAN+rVV10": -3.18, "optB88-vdW": -2.92, "RPBE": -2.53}, {"member": "δ-Ni₂Si(100)", "note": "Ni(EtCp)2* is taken as it lands from the gas, with no full bond from its Ni to the slab. A form with one may be much lower, and may be the one in which it lands on another face.", "rev-vdW-DF2": -2.79, "r²SCAN+rVV10": -2.98, "optB88-vdW": -2.66, "RPBE": -1.97}]}, {"quantity": "the barrier, as the rise from the reactants to the highest of them, the top and the products, in eV"}]}